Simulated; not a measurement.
{"formula": "Mg2CoTa2O8", "space_group": "C2/c", "property": "band gap and magnetic moments under pressure", "method": {"name": "r²SCAN+U (U = 2.3 eV on Co), from cells of slightly less and more volume with the shape and atoms relaxed, at 0 K", "program": "dft", "known_error": "In our tests of r²SCAN on nine mostly stiff crystals without moments, the gap's dE/d ln V was on average 1.0 eV from the measured one and its dE/dP 7 meV per GPa, though a soft crystal's error per GPa can be many times that, and those tests say nothing of a magnet's slopes."}, "notes": ["The slopes leave out spin–orbit coupling, which can change them.", "The remaining notes are on the crystal's structure and ground state.", "In our tests on oxides, the gap in r²SCAN with a U missed measured ones by 0.5 eV on average, and was about as often too wide as too narrow.", "r²SCAN+U can choose the wrong magnetic order, or give one to a crystal that really has none."], "caution": "The crystal's structure or ground state is in some doubt; see the notes after the results.", "structure": {"cell": {"a": 18.88, "b": 5.942, "c": 5.146, "beta": 89.99}, "sites": [["Mg", "8f", 0.228, 0.1421, 0.2459], ["Co", "4e", 0, 0.1453, 0.25], ["Ta", "8f", 0.1154, 0.3344, 0.7444], ["O", "8f", 0.0585, 0.1251, 0.5884], ["O", "8f", 0.0705, 0.3895, 0.0805], ["O", "8f", 0.1864, 0.3968, 0.4558], ["O", "8f", 0.1909, 0.1456, 0.8823]], "relaxed_in": "r²SCAN+U (U = 2.3 eV on Co)", "starting_structure": "a calculated one from the Materials Project"}, "values": {"gap_slope_with_pressure_meV_per_GPa": -14.8, "gap_slope_with_log_volume_eV": 2.27, "least_direct_gap_slope_with_log_volume_eV": 2.07, "log_moment_slope_with_log_volume": -0.02, "hydrostatic_bulk_modulus_GPa": 153}, "ground_state": {"method": "r²SCAN+U", "program": "dft", "energy_above_hull_meV_per_atom": 17, "band_gap_eV": 3.43, "band_gap_with_spin_orbit_eV": 3.42, "magnetic_order": "ferromagnetic", "kind_of_order_is_decided_in_this_method": false}, "notes_on_the_results": {"notes": ["With 2% less and more volume (steps of 0.02 in ln V), and the shape and atoms relaxed, in the same magnetic order, the pressure changes by +3.22 and −2.92 GPa, which is a bulk modulus of 153 GPa. Each 1% of volume changes a by 0.40%, b by 0.31% and c by 0.30%, and the angles too.", "The r²SCAN+U gap changes by −47 meV when squeezed and by +43 meV when stretched, so dE/d ln V is 2.27 eV and dE/dP is −14.8 meV per GPa.", "The least direct gap changes by −45 meV when squeezed and by +38 meV when stretched, so its dE/d ln V is 2.07 eV and its dE/dP is −13.5 meV per GPa.", "The integral of the spin density's size, which is 0.23 μB per atom, changes by +0.04% when squeezed and by −0.04% when stretched, so d ln m/d ln V is −0.02. The net moment doesn't change.", "The remaining notes are on the crystal's structure and ground state.", "The magnetic order is undecided, since the lowest states are too close to rank with confidence.", "The gap depends on the order: in r²SCAN+U and on the same k-points, another state, with opposed spins and no net moment, has a gap that is 0.10 eV wider."]}, "run_times": {"this_property": ["r²SCAN+U relaxation in a fixed cell, 7 runs (26 atoms, 128 k-points, spin-polarised): from 53 s (4 steps) to 2.1 min (5 steps) on 16 vCPUs, summing to 9.3 min.", "r²SCAN+U single point with band energies, 3 runs (26 atoms, 128 k-points, spin-polarised): from 23 s (bands at 35 k-points) to 64 s (bands at 61 k-points) on 16 vCPUs (AMD EPYC), summing to 2.1 min.", "Together these used 3.0 vCPU-hours."]}}